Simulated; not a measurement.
{"material": "amorphous Si₅₅Y₃₆Mg₉ oxide", "nominal_atomic_percent": {"Mg": 3.3, "O": 63.37, "Si": 20.15, "Y": 13.19}, "how_its_cells_were_made": "The learned potential PET-MAD-S 1.6 cooled 6 melts of about 99 atoms (starting temperature 3800 to 4300 K) at 83 to 95 K/ps, with its pressure corrected to DFT's, to 45% of their starting temperature, and then to 300 K in a few ps. VASP, in r²SCAN+rVV10 without spin, then relaxed each glass's atoms and volume at 0 K. Springs kept the hot anions from pairing. So fast a quench leaves more disorder than a real glass has, and the composition may really crystallise or unmix.", "cell": "Number 5 of 6. One cell's values scatter about the glass's.", "atoms_in_the_cell": {"Mg": 3, "O": 64, "Si": 20, "Y": 14}, "structure": {"method": "A learned potential's quench, last relaxed in r²SCAN+rVV10 by our DFT code.", "cubic_cell_side_angstrom": 10.943, "positions_angstrom": {"Mg": [[6.05, 4.28, 6.49], [6.49, 1.95, 0.95], [10.38, 5.52, 10.27]], "O": [[1.4, 1.19, 3.77], [5.71, 10.94, 1.31], [9.32, 4.09, 0.08], [9.52, 10.38, 2.51], [10.77, 1.76, 0.7], [3.5, 5.55, 4.45], [2.29, 2.47, 1.58], [1.4, 4.28, 0.13], [8.11, 3.41, 6.58], [2.91, 3.53, 6.18], [1.94, 7.14, 2.85], [9.23, 7.89, 2.86], [7.08, 6.34, 1.14], [3.95, 3.45, 10.28], [10.55, 9.75, 6.78], [4.64, 9.74, 3.54], [5.74, 2.92, 5.05], [0.46, 4.2, 2.69], [8.59, 2.81, 4.17], [10.83, 6.69, 0.88], [10.68, 3.52, 5.55], [3.77, 9.33, 10.59], [7.83, 10.52, 9.14], [6.32, 0.93, 3.61], [8.37, 1.96, 1.44], [10.33, 10.72, 9.49], [5.39, 8.52, 5.77], [1.8, 5.82, 6.47], [4.58, 6.09, 9.95], [9.21, 1.01, 7.42], [6.48, 3.76, 10.61], [4.46, 0.14, 5.81], [1.06, 9.16, 0.6], [7.3, 5.83, 7.15], [2.3, 7.0, 10.92], [8.97, 5.42, 5.06], [7.27, 8.5, 7.56], [8.55, 6.55, 9.81], [2.64, 0.01, 1.68], [8.44, 8.68, 0.46], [4.77, 9.45, 8.3], [0.14, 7.77, 4.78], [8.8, 2.03, 9.74], [0.88, 1.28, 6.79], [9.7, 7.15, 7.08], [6.44, 8.0, 10.05], [2.35, 5.05, 8.98], [9.85, 0.57, 5.03], [3.83, 1.73, 3.58], [0.22, 7.61, 9.42], [7.54, 10.2, 5.51], [4.54, 5.58, 6.8], [7.87, 7.69, 5.26], [7.17, 9.38, 2.77], [5.59, 1.42, 10.07], [2.09, 10.15, 8.72], [1.72, 2.42, 9.19], [5.9, 3.32, 8.16], [2.79, 9.03, 5.49], [3.04, 4.83, 2.04], [3.04, 7.63, 8.5], [5.61, 3.17, 2.28], [4.43, 6.93, 2.27], [10.22, 4.56, 8.52]], "Si": [[9.38, 2.52, 0.31], [3.21, 6.17, 3.0], [3.05, 6.39, 9.61], [10.5, 0.43, 6.53], [8.5, 6.49, 6.24], [3.34, 9.25, 9.02], [4.25, 9.6, 5.23], [8.63, 9.12, 2.03], [9.04, 0.6, 9.02], [5.96, 10.45, 2.81], [3.2, 5.15, 6.0], [9.14, 3.8, 5.34], [2.38, 3.66, 9.92], [5.37, 2.33, 3.61], [5.42, 2.96, 9.64], [1.68, 3.97, 1.71], [2.54, 1.28, 2.63], [0.76, 7.71, 10.94], [6.97, 8.82, 6.03], [7.59, 7.27, 10.92]], "Y": [[0.82, 3.77, 7.35], [9.59, 9.26, 4.63], [7.5, 1.43, 5.62], [1.24, 0.31, 10.51], [9.25, 8.57, 8.74], [3.09, 8.8, 1.67], [10.11, 1.59, 3.01], [5.9, 10.18, 10.11], [5.52, 7.23, 8.09], [1.14, 7.94, 6.62], [5.33, 5.17, 1.04], [10.76, 6.38, 3.13], [2.74, 1.43, 5.67], [8.16, 4.27, 8.9]]}}, "density": {"method": "The volume that VASP's r²SCAN+rVV10 gave after the learned potential's quench.", "known_error": "It was 4% from the measured density (root mean square) in 45 oxide glasses and dense films.", "g_per_cm3": 3.68}, "thermal_conductivity": {"method": "Calculated by the harmonic theory of Allen and Feldman, in r²SCAN+rVV10 without spin, by our plane-wave PAW DFT code. That relaxed the cell's atoms again at its volume, to 0.003 eV/Å, and found its force constants by perturbation theory, at 500 eV and Γ. They were interpolated to 4×4×4 wavevectors, with the long-ranged forces of the Born charges. A mode's diffusivity sums its couplings to the others by the heat flux, and we gave that sum's delta function a Gaussian's standard deviation of 1.3 meV, which is four spacings of the lower half of the modes. The modes have Bose–Einstein statistics, and the structure is frozen at every temperature. Anharmonicity, the long free paths of sound waves, any electrons' heat and a film's interfaces are left out.", "known_error": "It usually reads low, and it failed its check on films. For about 55 bulk oxide glasses at room temperature, it gave a median 0.8 of the measured value, and 0.65 to 1.1 for eight in ten. About a quarter of those were measured as diffusivities, which we multiplied by our own heat capacities. For 19 oxide and nitride films the median was 0.8 too, but that range was 0.5 to 1.6, and it predicted the changes between one laboratory's films no better than assuming none. In–Zn and In–Ga–Zn oxides read 0.45 to 0.75, and no oxide of Hf or Zr could be checked. Other temperatures are nearly unchecked, and the cold values can be much lower still, as Si₃N₄'s was at 100 K.", "at_300_k_w_per_m_k": 0.741, "along_x_y_and_z_at_300_k_w_per_m_k": [0.705, 0.801, 0.715], "by_temperature_w_per_m_k": {"100 K": 0.397, "150 K": 0.537, "200 K": 0.629, "250 K": 0.694, "300 K": 0.741, "400 K": 0.803, "500 K": 0.842, "600 K": 0.866}}, "dielectric_response": {"method": "Perturbation theory in r²SCAN+rVV10 by our DFT code, on a shifted 2×2×2 mesh, with the ions' part from the harmonic modes at Γ. One soft mode can dominate that part in a cell.", "known_error": "These weren't themselves checked against measurements. In 356 oxide cells both constants were a median 2% above those of a method in VASP, whose static constant erred by about 25% against measured oxides. That one was 1.6 to 1.8 times too high for five of nine films with much La or Zr, and only 0.4 to 0.6 of the four highest measured constants, those of Nb₂O₅, SrTa₂O₆, LaLuO₃ and a bismuth borate.", "electronic_dielectric_constant": 2.95, "static_dielectric_constant": 9.14, "mean_born_charges_e": {"Mg": 2.07, "O": -1.89, "Si": 3.15, "Y": 3.69}}, "run_times": ["r²SCAN+rVV10 relaxation, perturbation theory with a field and Allen–Feldman sums in our DFT code (101 atoms): 434 s on 16 vCPUs (AMD EPYC)."]}